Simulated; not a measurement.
{"formula": "La2Bi2Ti3O12", "space_group": "Fmm2", "property": "band gap under pressure", "method": {"name": "r²SCAN, from cells of slightly less and more volume with the shape and atoms relaxed, at 0 K", "program": "dft", "known_error": "In our tests of r²SCAN on nine mostly stiff crystals without moments, the gap's dE/d ln V was on average 1.0 eV from the measured one and its dE/dP 7 meV per GPa, though a soft crystal's error per GPa can be many times that."}, "notes": ["The slopes leave out spin–orbit coupling, which can change them."], "caution": "Some of these results are doubtful; see the notes after them.", "structure": {"cell": {"a": 5.429, "b": 33.075, "c": 5.439}, "sites": [["La", "8c", 0, 0.0651, 0], ["Bi", "8c", 0, 0.2115, 0.0832], ["Ti", "4a", 0, 0, 0.4989], ["Ti", "8c", 0, 0.1274, 0.5019], ["O", "8b", 0.25, 0.25, 0.2968], ["O", "8c", 0, 0.0583, 0.4973], ["O", "8c", 0, 0.181, 0.4877], ["O", "8d", 0.2509, 0, 0.7464], ["O", "16e", 0.2497, 0.115, 0.2479]], "relaxed_in": "r²SCAN", "starting_structure": "a calculated one from the Alexandria database"}, "values": {"gap_slope_with_pressure_meV_per_GPa": -8.3, "gap_slope_with_log_volume_eV": 0.81, "least_direct_gap_slope_with_log_volume_eV": null, "hydrostatic_bulk_modulus_GPa": 97.3}, "ground_state": {"method": "r²SCAN", "program": "dft", "energy_above_hull_meV_per_atom": 0, "band_gap_eV": 2.54, "band_gap_with_spin_orbit_eV": 2.55, "magnetic_order": "none"}, "notes_on_the_results": {"notes": ["With 2% less and more volume (steps of 0.02 in ln V), and the shape and atoms relaxed, the pressure changes by +2.05 and −1.84 GPa, which is a bulk modulus of 97.3 GPa. Each 1% of volume changes a by 0.22%, b by 0.50% and c by 0.27%.", "The r²SCAN gap changes by −14 meV when squeezed and by +18 meV when stretched, so dE/d ln V is 0.81 eV and dE/dP is −8.3 meV per GPa.", "The least direct gap changes by +4 meV when squeezed and by +5 meV when stretched. Those make no single slope. The squeezed side alone gives a dE/d ln V of −0.19 eV and the stretched side 0.26, and neither counts as a result.", "A slope of under 1 eV in the volume is within the method's error, so even its sign is unsure.", "The remaining notes are on the crystal's structure and ground state.", "Without spin–orbit coupling, a wide gap in r²SCAN of an oxide of Bi is typically within about 10% of the measured edge of absorption."]}, "run_times": {"this_property": ["r²SCAN relaxation in a fixed cell, 6 runs (19 atoms, 200 k-points): from 19 s (1 step) to 73 s (7 steps) on 16 vCPUs (AMD EPYC), summing to 5.0 min.", "r²SCAN single point with band energies, 3 runs (19 atoms, 49 k-points, bands at 47 k-points): 12 to 15 s each on 16 vCPUs, summing to 39 s.", "Together these used 90 vCPU-minutes."]}}